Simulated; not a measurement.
{"formula": "YB5O9", "space_group": "P2_1/c", "property": "refractive index and optical absorption", "method": {"name": "r²SCAN by independent particles, moved to HSE06's gap, without excitons, local fields, phonons or spin–orbit coupling", "program": "dft", "known_error": "In our tests on 54 crystals with direct gaps over 1.2 eV, it missed the refractive index measured below the gap by 3% on average, while Abbe numbers were about a quarter too high, and absorption near the edge was often only half the measured."}, "notes": ["The onsets share the error of HSE06's gap. In our tests on 19 crystals other than halides to which it gave over 6 eV, HSE06 missed the measured gap, mostly an edge of absorption, by 0.65 eV on average, and was usually too narrow.", "Coordinates of k are in the reciprocal axes of the conventional cell.", "The remaining notes are on the crystal's structure and ground state.", "The gap in r²SCAN is typically 20 to 30% too narrow, by our tests."], "structure": {"cell": {"a": 6.317, "b": 11.37, "c": 8.007, "beta": 105.42}, "sites": [["Y", "4e", 0.2533, 0.1798, 0.1395], ["B", "4e", 0.0004, 0.5959, 0.7212], ["B", "4e", 0.2128, 0.0583, 0.4489], ["B", "4e", 0.2651, 0.7481, 0.3291], ["B", "4e", 0.2985, 0.6251, 0.5872], ["B", "4e", 0.3695, 0.0291, 0.7554], ["O", "4e", 0.0642, 0.6151, 0.5613], ["O", "4e", 0.0726, 0.6996, 0.8366], ["O", "4e", 0.0849, 0.0161, 0.2951], ["O", "4e", 0.2404, 0.0978, 0.8286], ["O", "4e", 0.2669, 0.1737, 0.4466], ["O", "4e", 0.2912, 0.5142, 0.0902], ["O", "4e", 0.3556, 0.6554, 0.4297], ["O", "4e", 0.3863, 0.7179, 0.7193], ["O", "4e", 0.4123, 0.5143, 0.6591]], "relaxed_in": "r²SCAN", "starting_structure": "a calculated one from the Materials Project"}, "values": {"refractive_index_at_long_wavelengths": 1.69, "electronic_permittivity": 2.86, "refractive_index_at_589_nm": 1.7, "refractive_index_at_589_nm_by_polarisation": {"at 5° from a": 1.69, "along b": 1.7, "nearly perpendicular to the ab plane": 1.71}, "birefringence_at_long_wavelengths": 0.021, "birefringence_at_589_nm": 0.022, "abbe_number": 77, "onset_of_direct_absorption_at_1_per_μm_eV": 7.53, "onset_above_band_gap_eV": 0.13, "onset_of_direct_absorption_at_10_per_μm_eV": 7.88, "direct_absorption_at_589_nm_per_μm": 0, "efficiency_of_an_ideal_solar_cell_0.5_μm_thick_by_direct_absorption_percent": 0.0}, "ground_state": {"method": "r²SCAN", "program": "dft", "energy_above_hull_meV_per_atom": 0, "magnetic_order": "none"}, "notes_on_the_results": {"notes": ["Every transition is moved up by 1.26 eV, which makes the least direct gap 7.44 eV, as in HSE06. The band gap in HSE06 is 7.40 eV, and without phonons nothing is absorbed between the two.", "The transition across r²SCAN's least direct gap, at a point near k = (0.51, 0, −0.11), is weak: its Kane energy 2|p|²/m is 0.05 eV, as a mean over polarisations. The first transition at that point whose mean Kane energy is 1 eV or more lies 1.27 eV higher.", "Some polarisation reaches 1 per μm at 7.47 eV, and at 7.55 eV all of them do, a spread of 0.09 eV. The first polarisation lies at 50° from a and the last along b, 90° apart.", "Up to 14 eV, the mean ε₂, smoothed by 0.1 eV, has a peak of 3.6 at 10.6 eV."]}, "run_times": {"this_property": ["HSE06 single point with band energies (60 atoms, 12 k-points, bands at 8 k-points): 50 s on 16 vCPUs (AMD EPYC).", "r²SCAN single point with independent-particle optics (60 atoms, 40 k-points, 327 bands, k·p interpolation between the k-points): 71 s on 16 vCPUs (AMD EPYC).", "r²SCAN single point with independent-particle optics (60 atoms, 40 k-points, 1 k-point for the optics, 122 empty bands): 34 s on 16 vCPUs (AMD EPYC).", "Together these used 41 vCPU-minutes."]}}